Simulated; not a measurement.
{"formula": "Mo4Ru", "space_group": "C2/m", "property": "magnetic ground state among collinear orders", "method": {"name": "r²SCAN", "program": "dft", "known_error": "On metals with no moment on V to Ni or in an f shell in our tests, it told rightly whether a magnet has a net moment or is an antiferromagnet in 4 of 7, gave moments to 7 of 18 that have no magnetic order, and made weak magnets' moments several times too large. Its competing phases and elements may have used any of our builds. Put on one zero, their energies agreed within 0.13 meV per atom in nine of ten, but about one magnetic run in fifty ended in another state."}, "notes": ["The moments are spins alone, and a site's is that within a sphere whose radius is about 0.4 of its atom's shortest bond."], "caution": "Some of these results are doubtful; see the notes after them.", "values": {"magnetic_order": "antiferromagnetic", "kind_of_order_is_decided_in_this_method": true, "net_moment_μB_per_formula_unit": 0.0, "site_moments_μB": {"Ru": [0.22, -0.22]}, "list_of_orders": [{"order": "spins opposed in none of the Ru–Ru pairs at 2.73 Å and all at 11.11 Å (0.9 μB on Ru)", "energy_meV_per_magnetic_atom": -2.0}, {"order": "parallel spins (0.9 μB on Ru)", "energy_meV_per_magnetic_atom": 0}, {"order": "the ground state's order (spins opposed in half of the Ru–Ru pairs at 2.73 Å and half at 11.11 Å)", "energy_meV_per_magnetic_atom": 30}]}, "structure": {"cell": {"a": 4.481, "b": 3.106, "c": 11.054, "beta": 97.23}, "sites": [["Mo", "4i", 0.2208, 0, 0.3981], ["Mo", "4i", 0.3375, 0, 0.8044], ["Ru", "2a", 0, 0, 0]], "relaxed_in": "r²SCAN", "starting_structure": "a calculated one from the Alexandria database"}, "ground_state": {"method": "r²SCAN", "program": "dft", "energy_above_hull_meV_per_atom": 99}, "notes_on_the_results": {"notes": ["By their coarse meshes of k-points, the list's energies can be several meV off.", "The crystal's relaxation began in space group Fmmm with 5 atoms in the primitive cell, and didn't keep that symmetry.", "Spins are opposed in half of the Ru–Ru pairs at 2.73 Å and in all at 3.11 Å. The spins form alternating (−1 1 1) layers, 2.5 Å apart. DFT often gives a metal weak moments that the real one lacks, so this one's may not be real.", "This is the lowest state found from 14 collinear starts. The list's distances and energies, per Ru, are from rougher runs with fewer k-points, on one structure from earlier in the search, far from the final one. With the two compared states relaxed and with the full k-points, this state lies 41 meV per Ru below parallel spins. The order that is lowest in the list ends 40 meV per Ru above this one.", "This order ends lower than in the list, after a relaxation that strains the crystal by up to 4.0% and shifts atoms by up to 0.29 Å."]}}